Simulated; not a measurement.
{"material": "amorphous Hf₀.₈Ba₀.₂O₁.₈ on InP", "family": "amorphous insulators on silicon, germanium and other cubic channels", "design": {"channel": "InP", "host": "Hf", "guest": "Ba", "share": 0.2, "nitrogen": 0}, "what": "one periodic stack of amorphous Hf₀.₈Ba₀.₂O₁.₈ and InP(001), with two interfaces", "formula": "Ba10Hf40In48O102P40", "method": "A stack is periodic, with two abrupt interfaces on InP(001), and has no native oxide, interlayer, hydrogen or fixed charge. Both of the channel's faces end in In. The insulator has just enough extra anions to take the electrons of the faces' cut bonds. The insulator was melted and quenched between the faces by the learned potential PET-MAD, with every mass set to 25 u, under restraints that keep the channel whole, its back bonds free of anions, the anions apart and the film unpolarised. Then r²SCAN relaxed it for up to about eight steps at one k-point, with the channel's inner planes held, and lined up the two sides by the potentials at their atoms. The insulator's edges are medians over 6 cells of the glass alone, which PET-MAD quenched and r²SCAN relaxed. They are from PBE0 with 1/ε∞ of exact exchange, in one snapshot of PET-MAD's zero-point and 300 K vibrations. The channel's edges are HSE06's at r²SCAN's lattice, with the valence edge raised as spin–orbit coupling raises r²SCAN's. The code is our DFT code, but for the channel's lattice and spin–orbit shift and the glass's ε∞, which are VASP's.", "check_against_measurements": {"summary": "This method failed its check, against internal photoemission from one group on 12 channels and photoemission from seven groups on silicon. Between channels, a change in the insulator's conduction edge over the channel's valence edge was 0.68 eV off (root mean square), where 0.5 was allowed and predicting no change gives 0.70. A change of insulator was 0.69 eV off for electrons, against 0.64, and 0.87 for holes, against 0.92. Without silica, both were about twice as far off as predicting no change. Against internal photoemission, the conduction edges of insulators other than silica lay 0.5 eV too low on silicon, on average, and 0.5 eV too high on germanium. Barriers for holes were 0.7 eV too high on average, and Al₂O₃'s and HfO₂'s on silicon 0.9 to 2.3 eV too high. Nine of the alloy channels weren't compared, SiGe among them. The channel's gap, which the barrier for electrons subtracts, is unchecked, as are the density, the permittivity and the bonds.", "properties": {}}, "caveats": ["The potential feels no long-range field, and it sets where the ions near the interface end up, and so the interface's dipole. Melting eight pairs again in r²SCAN moved their mean barriers by up to 0.7 eV, and the standard errors leave that out.", "A stack has a gap if r²SCAN gives it over 0.3 eV at its one k-point. The others are averaged in, and the mean is unsound if they are the majority.", "By our own rule, a cell is partly crystallised if its cations' strongest Bragg peak is over half a perfect crystal's. Glassy ones have 0.15 to 0.4 of it, and some lie between.", "The hybrid's gaps of these glasses can miss those of real films by about 2 eV either way. Silica's is 9.9 eV against a measured 8.9 (Afanas'ev and Stesmans, 2000)."], "this_stack": {"electron_barrier_ev": 2.369, "hole_barrier_ev": 2.459, "r2scan_gap_at_one_k_point_ev": 1.752}, "mean_of_all_stacks": {"electron_barrier_ev": 2.68, "hole_barrier_ev": 2.147, "percent_with_a_gap": 100.0}, "partly_crystallised": false, "strongest_bragg_peak_of_the_cations": 0.166, "mean_atom_of_the_channel_faces": {"bonds_to_insulator_anions": 2.562, "bonds_to_insulator_cations": 0.062, "bonds_along_the_face": 0.0, "share_with_under_four_bonds": 0.0}, "largest_force_left_ev_angstrom": 0.071, "quench_ps": 13.8, "structure_from_learned_potential": {"lattice_angstrom": [[11.81, 0.0, 0.0], [0.0, 11.81, 0.0], [0.0, 0.0, 33.588]], "sites_fractional": [["In", 0.0141, 0.0082, 0.4418], ["In", 0.234, 0.2469, 0.4438], ["In", 0.0002, 0.4969, 0.4459], ["In", 0.2536, 0.7744, 0.4525], ["In", 0.4794, 0.0035, 0.4432], ["In", 0.7486, 0.2707, 0.4328], ["In", 0.5272, 0.5097, 0.4285], ["In", 0.7456, 0.7344, 0.4374], ["P", 0.127, 0.3794, 0.3974], ["P", 0.3662, 0.1289, 0.3968], ["P", 0.1331, 0.8789, 0.3969], ["P", 0.3725, 0.6387, 0.4014], ["P", 0.6303, 0.376, 0.3836], ["P", 0.8691, 0.118, 0.3992], ["P", 0.6192, 0.8785, 0.4011], ["P", 0.8832, 0.6222, 0.3945], ["In", 0.0001, 0.2501, 0.3537], ["In", 0.2508, 0.001, 0.3511], ["In", 0.0053, 0.7536, 0.3527], ["In", 0.2546, 0.5059, 0.3542], ["In", 0.4923, 0.2443, 0.3501], ["In", 0.7456, 0.9954, 0.3531], ["In", 0.4981, 0.7537, 0.3537], ["In", 0.7613, 0.5098, 0.3481], ["P", 0.125, 0.125, 0.3077], ["P", 0.375, 0.375, 0.3077], ["P", 0.125, 0.625, 0.3077], ["P", 0.375, 0.875, 0.3077], ["P", 0.625, 0.125, 0.3077], ["P", 0.875, 0.375, 0.3077], ["P", 0.625, 0.625, 0.3077], ["P", 0.875, 0.875, 0.3077], ["In", 0.0, 0.0, 0.2637], ["In", 0.25, 0.25, 0.2637], ["In", 0.0, 0.5, 0.2637], ["In", 0.25, 0.75, 0.2637], ["In", 0.5, 0.0, 0.2637], ["In", 0.75, 0.25, 0.2637], ["In", 0.5, 0.5, 0.2637], ["In", 0.75, 0.75, 0.2637], ["P", 0.125, 0.375, 0.2198], ["P", 0.375, 0.125, 0.2198], ["P", 0.125, 0.875, 0.2198], ["P", 0.375, 0.625, 0.2198], ["P", 0.625, 0.375, 0.2198], ["P", 0.875, 0.125, 0.2198], ["P", 0.625, 0.875, 0.2198], ["P", 0.875, 0.625, 0.2198], ["In", 0.0, 0.25, 0.1758], ["In", 0.25, 0.0, 0.1758], ["In", 0.0, 0.75, 0.1758], ["In", 0.25, 0.5, 0.1758], ["In", 0.5, 0.25, 0.1758], ["In", 0.75, 0.0, 0.1758], ["In", 0.5, 0.75, 0.1758], ["In", 0.75, 0.5, 0.1758], ["P", 0.125, 0.125, 0.1319], ["P", 0.375, 0.375, 0.1319], ["P", 0.125, 0.625, 0.1319], ["P", 0.375, 0.875, 0.1319], ["P", 0.625, 0.125, 0.1319], ["P", 0.875, 0.375, 0.1319], ["P", 0.625, 0.625, 0.1319], ["P", 0.875, 0.875, 0.1319], ["In", 0.9998, 0.9996, 0.0862], ["In", 0.2536, 0.2466, 0.087], ["In", 0.9983, 0.5038, 0.0892], ["In", 0.2524, 0.7485, 0.0872], ["In", 0.4954, 0.007, 0.0876], ["In", 0.7491, 0.2452, 0.086], ["In", 0.5114, 0.4906, 0.0874], ["In", 0.75, 0.7485, 0.0892], ["P", 0.1265, 0.382, 0.0466], ["P", 0.369, 0.1214, 0.0407], ["P", 0.133, 0.8787, 0.0426], ["P", 0.3869, 0.6188, 0.0453], ["P", 0.6238, 0.3625, 0.0386], ["P", 0.8631, 0.1127, 0.0397], ["P", 0.6331, 0.8843, 0.0493], ["P", 0.8685, 0.6172, 0.0434], ["In", 0.997, 0.2495, 0.0087], ["In", 0.2399, 0.0056, 0.9881], ["In", 0.9875, 0.7594, 0.0072], ["In", 0.2652, 0.488, 0.0024], ["In", 0.4905, 0.2373, 0.9909], ["In", 0.7493, 0.9715, 0.9883], ["In", 0.4976, 0.7674, 0.0067], ["In", 0.7672, 0.4734, 0.9965], ["O", 0.6696, 0.5306, 0.5463], ["O", 0.2411, 0.6618, 0.8908], ["O", 0.1623, 0.8847, 0.9434], ["O", 0.3681, 0.9015, 0.8976], ["O", 0.3523, 0.6558, 0.5912], ["Hf", 0.1149, 0.5846, 0.9202], ["Hf", 0.5537, 0.0802, 0.811], ["O", 0.406, 0.9821, 0.8222], ["O", 0.646, 0.5672, 0.7916], ["Ba", 0.4105, 0.4491, 0.7042], ["O", 0.6214, 0.2337, 0.5531], ["O", 0.691, 0.1413, 0.8486], ["O", 0.2883, 0.0666, 0.6486], ["Hf", 0.3025, 0.7711, 0.9321], ["O", 0.1908, 0.0502, 0.8393], ["O", 0.57, 0.6041, 0.6232], ["Hf", 0.6201, 0.4014, 0.7797], ["O", 0.968, 0.5221, 0.8948], ["Hf", 0.0232, 0.0139, 0.7283], ["O", 0.8056, 0.7772, 0.8999], ["O", 0.6672, 0.8396, 0.6875], ["O", 0.8561, 0.8712, 0.8226], ["O", 0.5866, 0.7906, 0.7646], ["O", 0.9774, 0.3318, 0.8506], ["O", 0.5964, 0.2208, 0.7724], ["O", 0.4501, 0.4084, 0.7858], ["O", 0.1058, 0.6508, 0.459], ["Hf", 0.7588, 0.9252, 0.8748], ["Hf", 0.4129, 0.9675, 0.6205], ["Hf", 0.6556, 0.65, 0.7393], ["Hf", 0.6901, 0.7234, 0.6398], ["O", 0.894, 0.5838, 0.495], ["Hf", 0.0837, 0.21, 0.6095], ["O", 0.4596, 0.4123, 0.5415], ["O", 0.7747, 0.1193, 0.6183], ["Hf", 0.3457, 0.2752, 0.7869], ["Hf", 0.01, 0.9428, 0.8326], ["O", 0.6242, 0.4672, 0.7246], ["O", 0.7624, 0.361, 0.8092], ["O", 0.0532, 0.8994, 0.6884], ["O", 0.2797, 0.2964, 0.729], ["O", 0.8983, 0.3668, 0.9708], ["O", 0.4173, 0.9988, 0.559], ["O", 0.7553, 0.8699, 0.6161], ["O", 0.5275, 0.1206, 0.489], ["Hf", 0.41, 0.6998, 0.6455], ["O", 0.0751, 0.407, 0.4954], ["O", 0.6241, 0.8444, 0.9657], ["O", 0.092, 0.2301, 0.5529], ["Hf", 0.5633, 0.4602, 0.587], ["O", 0.4647, 0.7023, 0.9395], ["O", 0.6942, 0.3825, 0.6162], ["O", 0.5579, 0.0585, 0.6098], ["Hf", 0.7813, 0.2452, 0.5737], ["O", 0.7384, 0.076, 0.6911], ["O", 0.1926, 0.064, 0.7308], ["O", 0.1069, 0.7643, 0.6252], ["Hf", 0.1075, 0.213, 0.8489], ["O", 0.4249, 0.425, 0.6218], ["Hf", 0.5664, 0.0668, 0.5464], ["O", 0.9803, 0.1445, 0.6925], ["O", 0.4225, 0.397, 0.4576], ["O", 0.5088, 0.0057, 0.6822], ["O", 0.0143, 0.6987, 0.9468], ["Hf", 0.6731, 0.9862, 0.6461], ["Hf", 0.1947, 0.7257, 0.5719], ["O", 0.9271, 0.98, 0.887], ["O", 0.8476, 0.8152, 0.4779], ["Ba", 0.2644, 0.4979, 0.5035], ["O", 0.683, 0.5733, 0.9563], ["Hf", 0.9593, 0.362, 0.9134], ["Hf", 0.9939, 0.7399, 0.4917], ["O", 0.738, 0.0267, 0.9246], ["O", 0.2845, 0.5816, 0.6627], ["Hf", 0.2175, 0.2504, 0.9396], ["Hf", 0.7539, 0.479, 0.4993], ["Ba", 0.8233, 0.6117, 0.8405], ["O", 0.3204, 0.235, 0.4971], ["O", 0.5197, 0.8255, 0.6205], ["O", 0.0818, 0.0388, 0.6107], ["O", 0.8649, 0.1537, 0.5334], ["O", 0.5994, 0.8612, 0.892], ["Hf", 0.2694, 0.9862, 0.78], ["Hf", 0.7264, 0.4407, 0.6729], ["Hf", 0.5085, 0.9493, 0.9345], ["Hf", 0.8361, 0.2386, 0.8392], ["O", 0.6595, 0.5901, 0.4618], ["O", 0.656, 0.9377, 0.8235], ["Ba", 0.8662, 0.9345, 0.5544], ["Hf", 0.2681, 0.478, 0.6171], ["O", 0.8767, 0.3887, 0.6768], ["Hf", 0.7476, 0.8883, 0.7729], ["Hf", 0.4991, 0.8649, 0.719], ["O", 0.5734, 0.2982, 0.9371], ["Ba", 0.2242, 0.0367, 0.5254], ["O", 0.3823, 0.1162, 0.759], ["O", 0.2267, 0.6278, 0.9662], ["O", 0.1301, 0.4171, 0.9358], ["O", 0.386, 0.8854, 0.9764], ["O", 0.3734, 0.8954, 0.4735], ["Hf", 0.345, 0.0777, 0.874], ["Hf", 0.5978, 0.149, 0.7166], ["Hf", 0.6556, 0.7116, 0.9236], ["O", 0.2621, 0.7287, 0.5161], ["Hf", 0.3197, 0.1547, 0.7019], ["O", 0.8324, 0.657, 0.6221], ["Hf", 0.6526, 0.1704, 0.9116], ["O", 0.9664, 0.1228, 0.8247], ["O", 0.1688, 0.5488, 0.5754], ["O", 0.4996, 0.6912, 0.7004], ["O", 0.3357, 0.8457, 0.6636], ["Hf", 0.8444, 0.2087, 0.6681], ["O", 0.1848, 0.3344, 0.63], ["O", 0.9278, 0.2651, 0.6148], ["O", 0.1372, 0.1633, 0.9828], ["O", 0.8511, 0.373, 0.5402], ["O", 0.0765, 0.1622, 0.4693], ["O", 0.6157, 0.6253, 0.8758], ["O", 0.3414, 0.3515, 0.968], ["O", 0.264, 0.8842, 0.5905], ["O", 0.7396, 0.6131, 0.6874], ["Hf", 0.0027, 0.8579, 0.9219], ["Ba", 0.4842, 0.4816, 0.9151], ["Hf", 0.9834, 0.2702, 0.5068], ["O", 0.3575, 0.8707, 0.7522], ["O", 0.0593, 0.9047, 0.4898], ["O", 0.0303, 0.7344, 0.5483], ["O", 0.4288, 0.1931, 0.8321], ["O", 0.6521, 0.9354, 0.5352], ["O", 0.0992, 0.9294, 0.7799], ["Ba", 0.9468, 0.5367, 0.5772], ["O", 0.5979, 0.0044, 0.7547], ["O", 0.9038, 0.8873, 0.973], ["Ba", 0.9605, 0.7017, 0.6818], ["O", 0.5162, 0.0776, 0.8901], ["O", 0.8718, 0.9807, 0.7514], ["Ba", 0.4868, 0.7794, 0.5354], ["O", 0.7979, 0.7293, 0.7574], ["O", 0.4686, 0.2291, 0.6918], ["Hf", 0.1638, 0.9164, 0.641], ["O", 0.8749, 0.3612, 0.4623], ["O", 0.6492, 0.3475, 0.4794], ["O", 0.1951, 0.2938, 0.8081], ["O", 0.3173, 0.1001, 0.9372], ["Ba", 0.4814, 0.7691, 0.8349], ["O", 0.6995, 0.2796, 0.6949], ["O", 0.061, 0.2227, 0.9094], ["O", 0.8047, 0.2724, 0.8972], ["O", 0.5746, 0.0871, 0.9663], ["O", 0.2609, 0.2325, 0.8814], ["Hf", 0.4864, 0.2965, 0.4994], ["O", 0.0596, 0.8171, 0.8667]]}, "structure_after_r2scan": {"lattice_angstrom": [[11.81, 0.0, 0.0], [0.0, 11.81, 0.0], [0.0, 0.0, 33.588]], "sites_fractional": [["In", 0.0102, 0.003, 0.4412], ["In", 0.2275, 0.2405, 0.4418], ["In", 0.9938, 0.4959, 0.4452], ["In", 0.2535, 0.7776, 0.4519], ["In", 0.4804, 0.01, 0.445], ["In", 0.74, 0.2653, 0.4343], ["In", 0.5293, 0.5135, 0.4286], ["In", 0.746, 0.7352, 0.4388], ["P", 0.1246, 0.3804, 0.3973], ["P", 0.3672, 0.1297, 0.3966], ["P", 0.133, 0.8791, 0.3966], ["P", 0.3724, 0.6398, 0.4014], ["P", 0.6287, 0.3761, 0.3845], ["P", 0.8652, 0.1166, 0.4], ["P", 0.6184, 0.8799, 0.4028], ["P", 0.8805, 0.6234, 0.3947], ["In", 0.9982, 0.2487, 0.354], ["In", 0.2516, 0.0008, 0.3509], ["In", 0.0048, 0.7528, 0.3526], ["In", 0.2545, 0.5054, 0.3539], ["In", 0.493, 0.2452, 0.3498], ["In", 0.7445, 0.9942, 0.3531], ["In", 0.4991, 0.7548, 0.3539], ["In", 0.7598, 0.5085, 0.3483], ["P", 0.125, 0.125, 0.3077], ["P", 0.375, 0.375, 0.3077], ["P", 0.125, 0.625, 0.3077], ["P", 0.375, 0.875, 0.3077], ["P", 0.625, 0.125, 0.3077], ["P", 0.875, 0.375, 0.3077], ["P", 0.625, 0.625, 0.3077], ["P", 0.875, 0.875, 0.3077], ["In", 0.0, 0.0, 0.2637], ["In", 0.25, 0.25, 0.2637], ["In", 0.0, 0.5, 0.2637], ["In", 0.25, 0.75, 0.2637], ["In", 0.5, 0.0, 0.2637], ["In", 0.75, 0.25, 0.2637], ["In", 0.5, 0.5, 0.2637], ["In", 0.75, 0.75, 0.2637], ["P", 0.125, 0.375, 0.2198], ["P", 0.375, 0.125, 0.2198], ["P", 0.125, 0.875, 0.2198], ["P", 0.375, 0.625, 0.2198], ["P", 0.625, 0.375, 0.2198], ["P", 0.875, 0.125, 0.2198], ["P", 0.625, 0.875, 0.2198], ["P", 0.875, 0.625, 0.2198], ["In", 0.0, 0.25, 0.1758], ["In", 0.25, 0.0, 0.1758], ["In", 0.0, 0.75, 0.1758], ["In", 0.25, 0.5, 0.1758], ["In", 0.5, 0.25, 0.1758], ["In", 0.75, 0.0, 0.1758], ["In", 0.5, 0.75, 0.1758], ["In", 0.75, 0.5, 0.1758], ["P", 0.125, 0.125, 0.1319], ["P", 0.375, 0.375, 0.1319], ["P", 0.125, 0.625, 0.1319], ["P", 0.375, 0.875, 0.1319], ["P", 0.625, 0.125, 0.1319], ["P", 0.875, 0.375, 0.1319], ["P", 0.625, 0.625, 0.1319], ["P", 0.875, 0.875, 0.1319], ["In", 0.9995, 0.9993, 0.0859], ["In", 0.2529, 0.2469, 0.0866], ["In", 0.9975, 0.5041, 0.089], ["In", 0.2522, 0.7481, 0.0868], ["In", 0.4941, 0.0081, 0.0873], ["In", 0.749, 0.2454, 0.0857], ["In", 0.5103, 0.4912, 0.0871], ["In", 0.7496, 0.7485, 0.0889], ["P", 0.1234, 0.3804, 0.0463], ["P", 0.3652, 0.1194, 0.04], ["P", 0.1312, 0.8771, 0.0421], ["P", 0.3834, 0.6162, 0.0441], ["P", 0.6215, 0.3613, 0.0383], ["P", 0.861, 0.1108, 0.0395], ["P", 0.631, 0.884, 0.0495], ["P", 0.8671, 0.6162, 0.0429], ["In", 0.9945, 0.2481, 0.0079], ["In", 0.2348, 0.0023, 0.9872], ["In", 0.9867, 0.7573, 0.0062], ["In", 0.2598, 0.4847, 0.0012], ["In", 0.4884, 0.2337, 0.9908], ["In", 0.7449, 0.9694, 0.9883], ["In", 0.4955, 0.7662, 0.0067], ["In", 0.7655, 0.4725, 0.9963], ["O", 0.6554, 0.5145, 0.5445], ["O", 0.2359, 0.66, 0.89], ["O", 0.1547, 0.8796, 0.9426], ["O", 0.3635, 0.8986, 0.8973], ["O", 0.3776, 0.6497, 0.5829], ["Hf", 0.1101, 0.5814, 0.9191], ["Hf", 0.5514, 0.069, 0.8087], ["O", 0.4044, 0.9722, 0.8217], ["O", 0.6384, 0.5566, 0.7909], ["Ba", 0.4099, 0.4351, 0.7018], ["O", 0.6144, 0.2512, 0.5592], ["O", 0.6936, 0.1218, 0.8484], ["O", 0.2899, 0.0375, 0.6517], ["Hf", 0.2967, 0.7677, 0.9317], ["O", 0.1892, 0.043, 0.8381], ["O", 0.5883, 0.5841, 0.6227], ["Hf", 0.6159, 0.3909, 0.779], ["O", 0.9648, 0.5173, 0.893], ["Hf", 0.0246, 0.9964, 0.7269], ["O", 0.8043, 0.779, 0.8999], ["O", 0.6706, 0.82, 0.6849], ["O", 0.8488, 0.8687, 0.8215], ["O", 0.5811, 0.7788, 0.7608], ["O", 0.9739, 0.3231, 0.8494], ["O", 0.595, 0.2112, 0.7702], ["O", 0.4458, 0.397, 0.7841], ["O", 0.1028, 0.6504, 0.4579], ["Hf", 0.7528, 0.9263, 0.873], ["Hf", 0.4231, 0.9498, 0.6215], ["Hf", 0.6548, 0.637, 0.7381], ["Hf", 0.7085, 0.7039, 0.6386], ["O", 0.8928, 0.5802, 0.4959], ["Hf", 0.0901, 0.197, 0.6049], ["O", 0.4245, 0.3997, 0.5514], ["O", 0.783, 0.1067, 0.6146], ["Hf", 0.3422, 0.2648, 0.7861], ["Hf", 0.0039, 0.9343, 0.8312], ["O", 0.6292, 0.4517, 0.7238], ["O", 0.7554, 0.3498, 0.8097], ["O", 0.0624, 0.8848, 0.6865], ["O", 0.2786, 0.2829, 0.7278], ["O", 0.8948, 0.3642, 0.9697], ["O", 0.4191, 0.001, 0.5607], ["O", 0.7708, 0.8526, 0.615], ["O", 0.5233, 0.1281, 0.4924], ["Hf", 0.4322, 0.673, 0.6389], ["O", 0.0691, 0.4035, 0.4951], ["O", 0.6205, 0.8411, 0.9655], ["O", 0.0864, 0.214, 0.5487], ["Hf", 0.5775, 0.4253, 0.5876], ["O", 0.4602, 0.703, 0.938], ["O", 0.7198, 0.3706, 0.6167], ["O", 0.5651, 0.049, 0.6113], ["Hf", 0.7888, 0.2415, 0.574], ["O", 0.7441, 0.0603, 0.6881], ["O", 0.1888, 0.0561, 0.7331], ["O", 0.1202, 0.7475, 0.6239], ["Hf", 0.105, 0.2052, 0.8477], ["O", 0.4579, 0.3964, 0.6278], ["Hf", 0.5657, 0.0722, 0.5498], ["O", 0.9832, 0.1255, 0.6901], ["O", 0.4303, 0.4116, 0.4635], ["O", 0.5157, 0.9848, 0.6805], ["O", 0.0081, 0.6931, 0.9462], ["Hf", 0.6803, 0.9646, 0.6448], ["Hf", 0.2103, 0.7104, 0.5711], ["O", 0.9243, 0.9779, 0.8855], ["O", 0.8436, 0.8102, 0.4817], ["Ba", 0.2564, 0.5037, 0.4959], ["O", 0.6777, 0.5742, 0.9572], ["Hf", 0.9562, 0.3573, 0.912], ["Hf", 0.9938, 0.7345, 0.4927], ["O", 0.7371, 0.0233, 0.9248], ["O", 0.3089, 0.5524, 0.6489], ["Hf", 0.2151, 0.2469, 0.9385], ["Hf", 0.7524, 0.4738, 0.4994], ["Ba", 0.8201, 0.6121, 0.8386], ["O", 0.3169, 0.238, 0.4947], ["O", 0.5346, 0.8131, 0.6156], ["O", 0.0889, 0.0254, 0.606], ["O", 0.8561, 0.1523, 0.5295], ["O", 0.5967, 0.8593, 0.8917], ["Hf", 0.267, 0.9731, 0.7802], ["Hf", 0.7386, 0.4272, 0.674], ["Hf", 0.5035, 0.9446, 0.9345], ["Hf", 0.8337, 0.2293, 0.8387], ["O", 0.6607, 0.5897, 0.4628], ["O", 0.647, 0.9227, 0.8219], ["Ba", 0.8665, 0.9359, 0.552], ["Hf", 0.3076, 0.4425, 0.6023], ["O", 0.8868, 0.3705, 0.6792], ["Hf", 0.7416, 0.8779, 0.771], ["Hf", 0.4871, 0.8396, 0.7137], ["O", 0.5726, 0.2933, 0.9376], ["Ba", 0.2291, 0.0253, 0.5235], ["O", 0.3809, 0.1032, 0.7594], ["O", 0.2211, 0.6257, 0.9654], ["O", 0.1258, 0.4139, 0.9351], ["O", 0.3812, 0.882, 0.9766], ["O", 0.371, 0.9022, 0.4735], ["Hf", 0.3432, 0.0717, 0.8733], ["Hf", 0.6031, 0.1355, 0.7146], ["Hf", 0.6561, 0.7122, 0.9232], ["O", 0.2672, 0.7292, 0.514], ["Hf", 0.3193, 0.139, 0.7031], ["O", 0.8513, 0.6355, 0.6227], ["Hf", 0.6503, 0.1645, 0.9118], ["O", 0.965, 0.1147, 0.8228], ["O", 0.1906, 0.5353, 0.5712], ["O", 0.5048, 0.6651, 0.6986], ["O", 0.3641, 0.8177, 0.6642], ["Hf", 0.8495, 0.1936, 0.666], ["O", 0.2104, 0.311, 0.618], ["O", 0.9365, 0.2559, 0.613], ["O", 0.1344, 0.1622, 0.9822], ["O", 0.854, 0.3699, 0.54], ["O", 0.0747, 0.1582, 0.4665], ["O", 0.6175, 0.6233, 0.8758], ["O", 0.3377, 0.3493, 0.9671], ["O", 0.2779, 0.8685, 0.5917], ["O", 0.7526, 0.5993, 0.6885], ["Hf", 0.9931, 0.8533, 0.921], ["Ba", 0.4867, 0.4818, 0.9184], ["Hf", 0.9792, 0.265, 0.5035], ["O", 0.3539, 0.8596, 0.7505], ["O", 0.0549, 0.9012, 0.4898], ["O", 0.0439, 0.7214, 0.5476], ["O", 0.428, 0.184, 0.8308], ["O", 0.6513, 0.9442, 0.5356], ["O", 0.098, 0.9136, 0.7796], ["Ba", 0.969, 0.5219, 0.5755], ["O", 0.6053, 0.9981, 0.754], ["O", 0.8993, 0.8842, 0.973], ["Ba", 0.9813, 0.6796, 0.6806], ["O", 0.5127, 0.0741, 0.8904], ["O", 0.8731, 0.9608, 0.7485], ["Ba", 0.4973, 0.7758, 0.5319], ["O", 0.7928, 0.717, 0.7599], ["O", 0.4685, 0.2083, 0.6914], ["Hf", 0.1672, 0.906, 0.6381], ["O", 0.869, 0.359, 0.4614], ["O", 0.6457, 0.3411, 0.4818], ["O", 0.1922, 0.2875, 0.8072], ["O", 0.3141, 0.0959, 0.9369], ["Ba", 0.4802, 0.7614, 0.8344], ["O", 0.7046, 0.264, 0.6929], ["O", 0.0592, 0.219, 0.9083], ["O", 0.8006, 0.2659, 0.8963], ["O", 0.5732, 0.0824, 0.9662], ["O", 0.2583, 0.2253, 0.8804], ["Hf", 0.4769, 0.2999, 0.503], ["O", 0.0481, 0.8073, 0.8657]]}, "definitions": "The barrier for holes is the channel's valence edge less the insulator's, and that for electrons is the insulator's conduction edge less the channel's. By our own rule, the glass's valence edge passes over one filled level for every 20 anions, which in oxides usually puts it 0.2 to 0.7 eV under the highest, and with nitrogen can put it further. Its conduction edge passes over up to as many empty levels that are spread over fewer than ten atoms.", "run_times": ["r²SCAN and HSE06 on the channel's crystal in our DFT code (8 atoms): 28 s on 16 vCPUs (AMD EPYC).", "melt, quench and vibrations of the glass with PET-MAD, 6 runs (98 atoms): 853 to 956 s each on 4 vCPUs (Intel Xeon).", "r²SCAN relaxation of the glass in our DFT code, 6 runs (98 atoms): 169 to 1,075 s each on 16 vCPUs (AMD EPYC, Intel Xeon).", "levels of the glass in our DFT code, once with HSE06 and twice with dielectric-dependent PBE0, 6 runs (98 atoms): 490 to 875 s each on 16 vCPUs (AMD EPYC, Intel Xeon).", "melt and quench of the insulator on the channel with PET-MAD, 10 runs (240 atoms): 676 to 1,256 s each on 16 vCPUs (AMD EPYC, Intel Xeon).", "r²SCAN relaxation of the stack in our DFT code, 10 runs (240 atoms): 362 to 948 s each on 16 vCPUs (AMD EPYC, Intel Xeon)."]}